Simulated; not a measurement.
{"formula": "ScRh6As4", "space_group": "P-6m2", "property": "electric field gradients and quadrupole couplings", "method": {"name": "r²SCAN", "program": "dft", "known_error": "In our tests on 74 crystals, 83 quadrupole couplings of various elements lay typically 10% from the measured ones, and within 25% four times in five, though small ones can be far off."}, "notes": ["The gradients are for atoms at rest. Vzz is the tensor's principal value of largest size. A coupling is the size of eQVzz/h, for the isotope's tabulated quadrupole moment Q (Stone, IAEA, INDC(NDS)-0833, 2021). A site's number counts its element's sites in the structure's order."], "caution": "Some of these results are doubtful; see the notes after them.", "structure": {"cell": {"a": 7.211, "c": 3.718}, "sites": [["Sc", "1a", 0, 0, 0], ["Rh", "3j", 0.5335, 0.4665, 0], ["Rh", "3k", 0.1936, 0.8064, 0.5], ["As", "1c", "1/3", "2/3", 0], ["As", "3k", 0.8129, 0.1871, 0.5]], "relaxed_in": "r²SCAN", "starting_structure": "a calculated one, made by putting other elements into a structure from the Materials Project or the Crystallography Open Database and relaxing it with the learned potential PET-OMat"}, "values": {"sites": {"Sc": {"Vzz_1e21_V_per_m2": -1.2, "asymmetry": 0.0, "isotope": "45Sc", "quadrupole_coupling_size_MHz": 6.38, "highest_NQR_line_MHz": 1.37}, "Rh1": {"Vzz_1e21_V_per_m2": -1.24, "asymmetry": 0.97}, "Rh2": {"Vzz_1e21_V_per_m2": -0.73, "asymmetry": 0.27}, "As1": {"Vzz_1e21_V_per_m2": -2.77, "asymmetry": 0.0, "Vzz_axis": "along c", "isotope": "75As", "quadrupole_coupling_size_MHz": 20.8, "highest_NQR_line_MHz": 10.4}, "As2": {"Vzz_1e21_V_per_m2": -6.98, "asymmetry": 0.71, "Vzz_axis": "at right angles to c", "isotope": "75As", "quadrupole_coupling_size_MHz": 52.5, "highest_NQR_line_MHz": 28.4}}}, "ground_state": {"method": "r²SCAN", "program": "dft", "energy_above_hull_meV_per_atom": 28, "magnetic_order": "none"}, "notes_on_the_results": {"notes": ["By Löwdin's projections, As1's p orbital along the axis of Vzz holds 1.20 electrons, and the two across it 1.15 each on average; As2's p orbital along the axis of Vzz holds 1.20 electrons, and the two across it 1.17 each on average. These counts move charge from anions to cations, so they compare only between sites with like neighbours, and to about 0.03 electron. In our tests an imbalance of under 0.2 electron followed the gradient poorly.", "At Sc, Rh1 and Rh2, a coarser mesh of k-points may change the gradient by up to a quarter, or by 0.04 × 10²¹ V/m² where it is small.", "Where the asymmetry is near 1, Vzz's sign and axis say little."]}, "run_times": {"this_property": ["r²SCAN single point with electric field gradients, 2 runs (11 atoms): 30 s (637 k-points) and 50 s (1,377 k-points) on 4 vCPUs (AMD EPYC).", "r²SCAN single point (11 atoms, 637 k-points): 38 s on 4 vCPUs (AMD EPYC).", "Together these used 7.9 vCPU-minutes."]}}